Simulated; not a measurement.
{"formula": "Ba2GaGeN", "space_group": "P2_1/m", "property": "phonon spectrum", "method": {"name": "harmonic phonons by finite displacements in r²SCAN+rVV10", "program": "The DFT code for the forces and phonopy 4.13 for the interpolation, with our own scripts for the force constants and sums", "known_error": "In our tests on crystals that r²SCAN makes metals without moments, the entropy at 298 K was typically 2% from the measured one and at worst 13% too low (13 crystals), the highest optical frequency at Γ, without any longitudinal shift, typically 4% and at worst 14% (14), and the zone's boundary wasn't tested."}, "notes": ["The force constants are from frozen waves at 10 distinct wavevectors, on a superlattice that is at least 14 Å across.", "The band gap in r²SCAN+rVV10 is too small for Born charges, so the LO–TO splitting is left out near Γ, and the top of each band of modes may be too low. So may the highest frequency, and any gap between the bands may be too wide or not be real.", "The sums over the modes are given whether or not the crystal survives to each temperature, and leave out anharmonicity and thermal expansion.", "The k-points can move a metal's low modes far: in our tests a denser mesh raised one by half in one metal, and made a large imaginary one real in another.", "An instability that the Fermi surface causes between the calculated wavevectors could be missed, as could a weak one to a uniform strain.", "The Debye temperature is that of a Debye spectrum with the same mean frequency, and can lie far from the usual one, which rests on the sound waves.", "The dispersion's lines are in the reciprocal axes of the conventional cell, and run from Γ up to the wave that doubles the primitive cell. A point with * is interpolated, which is least sure for the lowest branches, and can make a real mode imaginary. Without the LO–TO splitting, its longitudinal modes may be too low at ζ = 0, and any interpolated point is less sure.", "Wavevectors q are in the reciprocal axes of the conventional cell."], "caution": "Some of these results are doubtful; see the notes after them.", "structure": {"cell": {"a": 7.246, "b": 4.184, "c": 9.265, "beta": 108.86}, "sites": [["Ba", "2e", 0.1887, 0.25, 0.3819], ["Ba", "2e", 0.2033, 0.25, 0.9609], ["Ga", "2e", 0.5398, 0.25, 0.754], ["Ge", "2e", 0.6575, 0.25, 0.297], ["N", "2e", 0.8146, 0.25, 0.8281]], "relaxed_in": "r²SCAN+rVV10", "starting_structure": "a measured one from the Crystallography Open Database"}, "values": {"has_imaginary_modes": false, "highest_frequency_cm-1": 616, "optical_frequencies_at_gamma_cm-1": [57, 60, 68, 73, 76, 78, 79, 92, 95, 95, 98, 114, 116, 122, 126, 135, 145, 211, 213, 221, 227, 228, 246, 257, 258, 577, 597], "frequencies_at_zone_boundary_cm-1": {"q = (0, 0, 1/2)": [34, 36, 43, 45, 62, 68, 70, 74, 79, 80, 91, 94, 98, 104, 104, 118, 125, 126, 143, 144, 211, 213, 220, 227, 238, 238, 278, 282, 583, 596], "q = (1/2, 0, 1/2)": [35, 36, 49, 54, 66, 67, 68, 77, 81, 88, 93, 97, 100, 106, 107, 114, 127, 128, 135, 137, 212, 213, 222, 227, 237, 240, 262, 264, 601, 613], "q = (1/2, 0, 0)": [37, 46, 47, 57, 62, 66, 68, 71, 74, 92, 92, 94, 98, 100, 103, 122, 126, 127, 131, 145, 210, 213, 222, 228, 233, 244, 246, 270, 600, 616], "q = (1/2, 1/2, 1/2)": [64, 64, 71, 71, 75, 75, 81, 81, 91, 91, 97, 97, 104, 104, 124, 124, 129, 129, 142, 142, 209, 209, 211, 211, 224, 224, 298, 298, 572, 572], "q = (1/2, 1/2, 0)": [66, 66, 70, 70, 74, 74, 86, 86, 88, 88, 94, 94, 108, 108, 122, 122, 128, 128, 144, 144, 209, 209, 211, 211, 223, 223, 299, 299, 572, 572], "q = (0, 1/2, 0)": [68, 68, 73, 73, 75, 75, 86, 86, 90, 90, 99, 99, 106, 106, 122, 122, 128, 128, 140, 140, 207, 207, 209, 209, 224, 224, 307, 307, 579, 579], "q = (0, 1/2, 1/2)": [68, 68, 69, 69, 82, 82, 84, 84, 87, 87, 99, 99, 106, 106, 122, 122, 128, 128, 142, 142, 206, 206, 210, 210, 223, 223, 310, 310, 578, 578]}, "dispersion_cm-1": {"(ζ, 0, 0)": {"ζ = 0": [0, 0, 0, 57, 60, 68, 73, 76, 78, 79, 91, 95, 95, 98, 114, 116, 122, 126, 135, 145, 211, 213, 221, 227, 229, 246, 257, 258, 577, 597], "ζ = 1/4*": [22, 27, 46, 55, 63, 68, 70, 72, 75, 81, 92, 93, 97, 100, 110, 119, 123, 128, 132, 146, 211, 213, 221, 228, 231, 245, 250, 266, 588, 606], "ζ = 1/2": [37, 46, 47, 57, 62, 66, 68, 71, 74, 92, 92, 94, 98, 100, 103, 122, 126, 127, 131, 145, 210, 213, 222, 228, 233, 244, 246, 270, 600, 616]}, "(0, ζ, 0)": {"ζ = 0": [0, 0, 0, 57, 60, 68, 73, 76, 78, 79, 91, 95, 95, 98, 114, 116, 122, 126, 135, 145, 211, 213, 221, 227, 229, 246, 257, 258, 577, 597], "ζ = 1/4*": [41, 43, 59, 72, 73, 76, 77, 79, 83, 90, 90, 98, 100, 100, 123, 123, 128, 128, 133, 135, 208, 212, 220, 221, 224, 234, 270, 305, 572, 590], "ζ = 1/2": [68, 68, 73, 73, 75, 75, 86, 86, 90, 90, 99, 99, 106, 106, 122, 122, 128, 128, 140, 140, 207, 207, 209, 209, 224, 224, 307, 307, 579, 579]}, "(0, 0, ζ)": {"ζ = 0": [0, 0, 0, 57, 60, 68, 73, 76, 78, 79, 91, 95, 95, 98, 114, 116, 122, 126, 135, 145, 211, 213, 221, 227, 229, 246, 257, 258, 577, 597], "ζ = 1/4*": [21, 21, 36, 54, 54, 69, 73, 75, 79, 83, 92, 94, 97, 102, 107, 118, 123, 125, 138, 145, 211, 213, 220, 227, 231, 244, 267, 271, 579, 597], "ζ = 1/2": [34, 36, 43, 45, 62, 68, 70, 74, 79, 80, 91, 94, 98, 104, 104, 118, 125, 126, 143, 144, 211, 213, 220, 227, 238, 238, 278, 282, 583, 596]}}, "density_of_states": {"bin_width_cm-1": 40, "percent_of_modes": [2, 22, 26, 16, 0, 17, 6, 3, 0, 0, 0, 0, 0, 0, 6, 1]}, "mean_frequency_cm-1": 164, "mean_frequency_by_element_cm-1": {"Ba": 87, "Ga": 172, "Ge": 133, "N": 340}, "debye_temperature_of_the_mean_frequency_K": 315, "widest_gap_cm-1": 250, "branch_groups": [{"branches": 20, "range_cm-1": [0, 147], "kinetic_energy_percent": {"Ba": 59, "Ge": 22, "Ga": 17}}, {"branches": 8, "range_cm-1": [205, 320], "kinetic_energy_percent": {"N": 48, "Ga": 30, "Ge": 20}}, {"branches": 2, "range_cm-1": [570, 616], "kinetic_energy_percent": {"N": 89, "Ga": 11}}], "zero_point_energy_meV_per_atom": 30.5, "vibrational_free_energy_meV_per_atom": {"50 K": 30, "100 K": 24, "200 K": 1, "298 K": -33, "600 K": -179, "1000 K": -433}, "vibrational_entropy_J_per_K_mol_atoms": {"50 K": 5.6, "100 K": 15.0, "200 K": 28.6, "298 K": 37.6, "600 K": 54.3, "1000 K": 66.9}, "isochoric_heat_capacity_J_per_K_mol_atoms": {"50 K": 9.9, "100 K": 17.0, "200 K": 21.7, "298 K": 23.2, "600 K": 24.4, "1000 K": 24.8}, "isochoric_specific_heat_at_298_K_J_per_g_K": 0.269, "mean_on_site_force_constant_N_per_m": {"Ba": 70, "Ga": 164, "Ge": 90, "N": 118}, "rms_displacement_along_one_axis_at_298_K_Å": {"Ba": 0.102, "Ga": 0.097, "Ge": 0.104, "N": 0.112}, "rms_displacement_along_one_axis_at_0_K_Å": {"Ba": 0.04, "Ga": 0.044, "Ge": 0.046, "N": 0.068}, "rms_displacement_by_axis_at_298_K_Å": {"Ba": {"a": 0.101, "b": 0.104, "c": 0.102}, "Ga": {"a": 0.09, "b": 0.093, "c": 0.11}, "Ge": {"a": 0.099, "b": 0.088, "c": 0.126}, "N": {"a": 0.097, "b": 0.115, "c": 0.128}}}, "ground_state": {"method": "r²SCAN+rVV10", "program": "dft", "energy_above_hull_meV_per_atom": 0, "magnetic_order": "none"}, "notes_on_the_results": {"notes": ["With so small a gap the electrons are smeared by 0.15 eV, as a metal's are, which can put some of them across it.", "The zone's boundary is listed only where a wave doubles the cell. The softest mode there has 62% of its kinetic energy on Ba, 18% on Ga and 16% on Ge, and moves the atoms mostly along a. Ba moves furthest.", "It's calculated as a metal, without LO–TO splitting, so if the real crystal has a gap, the top of each band of modes may be too low.", "The remaining notes are on the crystal's structure and ground state.", "In r²SCAN+rVV10, a gap as narrow as this crystal's is often half the real one, or less."]}, "run_times": {"this_property": ["r²SCAN+rVV10 single point, 113 runs: from 19 s (10 atoms, 384 k-points) to 2.5 min (40 atoms, 96 k-points) on 16 vCPUs, summing to 2.2 h.", "phonopy, phonon spectrum and thermal properties from given force constants (10 atoms): 2 s on 4 vCPUs (AMD EPYC).", "phonopy, phonon density of states from given force constants (10 atoms): 2 s on 4 vCPUs (AMD EPYC).", "phonopy, phonon dispersion from given force constants (10 atoms): 2 s on 4 vCPUs (AMD EPYC).", "Together these used 35 vCPU-hours."]}}